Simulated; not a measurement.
{"formula": "Ni5Ge", "space_group": "Cmme", "property": "magnetocrystalline anisotropy and orbital moments", "method": {"name": "r²SCAN with spin–orbit coupling, in the projected form, by second variation, summed by tetrahedra, without the spins' canting", "program": "dft", "known_error": "On 20 ferromagnetic metals in our tests, given their measured structures and orders, it had the measured easy direction for 16 and the anisotropy constant within a factor of two for 10, but another order can reverse its sign. r²SCAN has no unique form for spins that can tilt. On 60 random magnets with small cells, in the DFT code but with smearing, older PAW data and coarser k-meshes, the spin–orbit part in its multicollinear form, which we trust less, differed from the projected form's by a median of 21%, and had the other sign for 6."}, "notes": ["The anisotropy is for 0 K, and includes the dipolar energy. We haven't tested the orbital moments against measurements.", "The remaining notes are on the crystal's structure and ground state.", "r²SCAN can give a metal moments that are too large, or that the real one lacks, and can choose the wrong order."], "structure": {"cell": {"a": 5, "b": 6.884, "c": 7.583}, "sites": [["Ni", "4a", 0.25, 0, 0], ["Ni", "4g", 0, 0.25, 0.1728], ["Ni", "4g", 0, 0.25, 0.4992], ["Ni", "8l", 0.25, 0, 0.3366], ["Ge", "4g", 0, 0.25, 0.8337]], "relaxed_in": "r²SCAN", "starting_structure": "a calculated one, made by putting other elements into a structure from the Materials Project or the Crystallography Open Database and relaxing it with the learned potential PET-OMat"}, "values": {"anisotropy_constant_MJ_per_m3": 0.2, "anisotropy_energy_meV_per_magnetic_atom": 0.02, "easy_axis": "a", "hard_axis": "c", "direction_is_clear_of_the_k_point_error": true, "orbital_moments_μB": {"spins along a": {"Ni2": 0.037, "Ni3": 0.049, "Ni4": 0.028}, "spins along b": {"Ni2": 0.027, "Ni3": 0.049, "Ni4": 0.034}}}, "ground_state": {"method": "r²SCAN", "program": "dft", "energy_above_hull_meV_per_atom": 41, "magnetic_order": "antiferromagnetic"}, "notes_on_the_results": {"notes": ["In the calculated order, spins are parallel out to 3.53 Å, and opposed in all of the Ni2–Ni2 pairs at 3.62 Å and in none of the Ni2–Ni3 pairs at 4.25 Å. An element's sites are numbered as they come in the structure. The real crystal's pattern can be another.", "Spin–orbit coupling is added to the collinear state by second variation. In r²SCAN the spin moments within atomic spheres are Ni2 ±0.44, Ni3 ±0.64, Ni4 ±0.55 μB.", "The easiest direction is a. Spins along b cost 0.0201 meV per magnetic atom more, and along c, the hardest, 0.0415. The barrier between the first two is K = 0.197 MJ/m³, to within about 0.041 from the k-points and how they are summed.", "In meV per magnetic atom, the energy along b less that along a is made of +0.0263 from spin–orbit coupling in second variation with smearing, −0.0063 from removing the smearing and +0.0000 from the dipolar fields between the atoms (without a sample's shape). Half the change in each element's spin–orbit energy is Ni +0.0206, Ge +0.0050. That splits what two elements cause together equally between them, and would add up to the first part if second order were exact.", "Orbital moments are means over a site's atoms, projected on orthogonalised (Löwdin) atomic orbitals, in second variation, and positive where parallel to the atom's spin.", "The dipolar part is summed over the spin density of the run without spin–orbit coupling. It leaves out each atom's field on itself, taking an atom to be all the points that lie nearest to it.", "In its projected form, r²SCAN sees the spin density only along the direction that is being tested, so a tilt of the spins away from that direction has no exchange field. Symmetry lets the spins cant when they lie along some of these directions. The projected form leaves out the energy of that canting, which can exceed the whole anisotropy, and reverse its sign.", "The finest k-mesh has 1,944 points. The directions' energies are summed on it by tetrahedra, which have no smearing but converge more slowly with the k-mesh. The density, the spin and orbital moments and the elements' shares have a Gaussian smearing of 0.1 eV. The PAW data and the cutoff, of 528 eV, are the defaults of the DFT code."]}, "run_times": {"this_property": ["r²SCAN single point (24 atoms, 243 k-points, spin-polarised): 41 s on 16 vCPUs (Intel Xeon).", "NumPy and SciPy, dipolar sum over the spin density: 8 s on 16 vCPUs (Intel Xeon).", "r²SCAN single point with force-theorem magnetic anisotropy, continued from the converged state (24 atoms, 243 k-points, 1,944-point k-mesh for the non-self-consistent bands, spin-polarised): 10 min on 16 vCPUs (Intel Xeon).", "Together these used 2.9 vCPU-hours."]}}